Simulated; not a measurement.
{"formula": "CaAgF3", "space_group": "Pnma", "property": "refractive index and optical absorption", "method": {"name": "r²SCAN by independent particles, moved to HSE06's gap, without excitons, local fields, phonons or spin–orbit coupling", "program": "dft", "known_error": "In our tests on 54 crystals with direct gaps over 1.2 eV, it missed the refractive index measured below the gap by 3% on average, while Abbe numbers were about a quarter too high, and absorption near the edge was often only half the measured."}, "notes": ["The onsets rest on HSE06's gap, which is too narrow in such halides, and leave out excitons, which lower a real edge and so take back part of that error. In our tests on five, that gap lay from 1.5 eV under the measured edge of absorption to 0.3 above it.", "The remaining notes are on the crystal's structure and ground state.", "r²SCAN puts Cu's and Ag's filled d levels too high, so such a compound's gap is typically 1 to 2 eV too narrow, and can close."], "caution": "Some of these results are doubtful; see the notes after them.", "structure": {"cell": {"a": 6.073, "b": 8.446, "c": 5.868}, "sites": [["Ag", "4c", 0.0586, 0.25, 0.4802], ["Ca", "4a", 0, 0, 0], ["F", "4c", 0.437, 0.25, 0.6233], ["F", "8d", 0.1949, 0.5675, 0.6907]], "relaxed_in": "r²SCAN", "starting_structure": "a calculated one from the Alexandria database"}, "values": {"refractive_index_at_long_wavelengths": 1.56, "electronic_permittivity": 2.43, "refractive_index_at_589_nm": 1.57, "birefringence_at_long_wavelengths": 0.007, "birefringence_at_589_nm": 0.008, "abbe_number": 61, "onset_of_direct_absorption_at_1_per_μm_eV": 5.04, "onset_above_band_gap_eV": 0.82, "onset_of_direct_absorption_at_10_per_μm_eV": 7.08, "direct_absorption_at_589_nm_per_μm": 0, "efficiency_of_an_ideal_solar_cell_0.5_μm_thick_by_direct_absorption_percent": 0.0}, "ground_state": {"method": "r²SCAN", "program": "dft", "energy_above_hull_meV_per_atom": 69, "magnetic_order": "none"}, "notes_on_the_results": {"notes": ["Every transition is moved up by 1.51 eV, which makes the least direct gap 4.32 eV, as in HSE06. The band gap in HSE06 is 4.22 eV, and without phonons nothing is absorbed between the two.", "The transition across r²SCAN's least direct gap, at Γ, is weak: its Kane energy 2|p|²/m is 0.01 eV, as a mean over polarisations (0.04 along a, 0.00 along b and 0.00 along c). That is summed over the 2 transitions within about 0.03 eV of the lowest. The first transition at that point whose mean Kane energy is 1 eV or more lies 2.48 eV higher.", "Direct absorption that is under 1 per μm, but can still matter in a thick piece, begins at the least direct gap of 4.32 eV.", "Some polarisation reaches 1 per μm at 4.92 eV, and at 5.27 eV all of them do, a spread of 0.35 eV. By axis, it is first reached at 5.03 eV along a, 5.27 eV along b and 4.92 eV along c.", "Up to 11 eV, the mean ε₂, smoothed by 0.1 eV, has a peak of 2.7 at 9.9 eV.", "Spin–orbit coupling, which is left out, narrows the band gap by 0.08 eV, and may move the onsets by as much.", "The remaining notes are on the crystal's structure and ground state.", "Only estimates put some other structures of this formula higher, so one may still be lower. They rest partly on a stored DFT result in the DFT code's r²SCAN+rVV10, shifted by a fit to the scale of the DFT code's r²SCAN, and partly on a structure that a learned potential relaxed, and DFT didn't."]}, "run_times": {"this_property": ["HSE06 single point with band energies (20 atoms, 32 k-points, bands at 1 k-point): 34 s on 16 vCPUs (AMD EPYC).", "r²SCAN single point with independent-particle optics, 2 runs (20 atoms, 72 k-points): 29 s (1 k-point for the optics, 53 empty bands) and 7.0 min (84 empty bands, k·p interpolation between the k-points) on 4 vCPUs (AMD EPYC).", "Together these used 39 vCPU-minutes."]}}